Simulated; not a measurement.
{"formula": "K8SnSb4", "space_group": "Fd-3m", "property": "effective masses", "method": {"name": "r²SCAN+rVV10 without spin–orbit coupling or phonons, as the bare bands' conductivity masses, averaged over each edge's carriers at 300 K", "program": "The DFT code and BoltzTraP2 26.3.1", "known_error": "We have no test on bands as narrow as its holes', whose masses depend strongly on the functional, and whose real carriers often hop as small polarons, while in our tests the electrons' masses of 12 semiconductors were 8% off HSE06's."}, "notes": ["The distance to the next band is the least at one k-point, among the states within 0.1 eV of the edge.", "A density-of-states mass gives the effective density of states at 300 K, and can lie under the conductivity mass where a band isn't parabolic.", "Spin–orbit coupling on its heavy atoms can change the masses markedly.", "Coordinates of k are in the reciprocal axes of the conventional cell.", "The remaining notes are on the crystal's structure and ground state.", "With spin–orbit coupling a gap in r²SCAN+rVV10 is usually too narrow, so it needn't be nearer the real one than the gap without."], "caution": "The crystal's structure or ground state is in some doubt; see the notes after the results.", "structure": {"origin_choice": 2, "cell": {"a": 16.224}, "sites": [["K", "16c", 0, 0, 0], ["K", "48f", 0.3986, 0.125, 0.125], ["Sn", "8a", 0.125, 0.125, 0.125], ["Sb", "32e", 0.2283, 0.2283, 0.2283]], "relaxed_in": "r²SCAN+rVV10", "starting_structure": "a measured one from the Crystallography Open Database"}, "values": {"electron_mass_mₑ": 0.22, "electron_density_of_states_mass_mₑ": 0.19, "effective_density_of_conduction_states_at_300_K_per_cm3": 2.1e+18, "conduction_bottom_at": "Γ", "distance_to_the_next_conduction_band_eV": 0.37, "hole_mass_mₑ": 13, "hole_density_of_states_mass_mₑ": 22, "effective_density_of_valence_states_at_300_K_per_cm3": 2.7e+21, "valence_top_at": "near k = (0.5, 0.5, 0)", "distance_to_the_next_valence_band_eV": 0.0}, "ground_state": {"method": "r²SCAN+rVV10", "program": "dft", "energy_above_hull_meV_per_atom": 0, "magnetic_order": "none"}, "notes_on_the_results": {"notes": ["The remaining notes are on the crystal's structure and ground state.", "The ground state's band edges weren't searched for again with spin–orbit coupling, so its gap with that may be too wide.", "In r²SCAN+rVV10, a gap as narrow as this crystal's is often half the real one, or less."]}, "run_times": {"this_property": ["r²SCAN+rVV10 single point with band energies, 6 runs (26 atoms, 3×3×3 k-mesh): from 11 s (bands at 8 k-points) to 2.3 min (bands at 320 k-points) on 16 vCPUs (AMD EPYC), summing to 6.0 min.", "r²SCAN+rVV10 single point with band energies (26 atoms, 3×3×3 k-mesh, bands at 1 k-point): 24 s on 4 vCPUs (AMD EPYC).", "BoltzTraP2, band interpolation and Boltzmann transport (26 atoms, 13 bands, 101 irreducible k-points): 4 s on 4 vCPUs (AMD EPYC).", "Together these used 99 vCPU-minutes."]}}